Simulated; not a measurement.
{"formula": "Er2RhSi3", "space_group": "P6_3/mmc", "property": "Bader charges", "method": {"name": "r²SCAN, with Bader's analysis of the density", "program": "our DFT code", "known_error": "In our tests on ten compounds of lanthanides with 4f in the core, our DFT code's charge on the lanthanide was 0.03 to 0.08 e higher than VASP's, and no other element's differed by more."}, "notes": ["Sites are numbered by element in the order of the structure's list, and are given only where an element's atoms differ by 0.05 e or more.", "A Bader charge is not an oxidation state: in a salt it's usually smaller, and in an alloy it also counts how the atoms share the space.", "Our own script averages the atoms' charges, and gives any maximum of the density on a bond between two like atoms of a non-metal or metalloid to those atoms.", "Electrons between the atoms, as in an electride, count as an atom's unless the density has a maximum there.", "The remaining notes are on the crystal's structure and ground state.", "Er is calculated as trivalent, with its 4f electrons held in the core, so their moment and levels are left out. Its PAW file is pslibrary's, regenerated with an added f projector that was set by agreement with VASP."], "values": {"mean_charges_e": {"Er": 1.64, "Rh": -1.49, "Si": -0.6}, "charges_of_unlike_sites_e": {"Er1": 1.56, "Er2": 1.67}, "mean_basin_volumes_Å3": {"Er": 15.4, "Rh": 22.6, "Si": 19.1}}, "structure": {"cell": {"a": 8.1, "c": 7.794}, "sites": [["Er", "2b", 0, 0, 0.25], ["Er", "6h", 0.4917, 0.9834, 0.25], ["Rh", "4f", "1/3", "2/3", 0.5321], ["Si", "12k", 0.167, 0.334, 0.5005]], "relaxed_in": "r²SCAN", "starting_structure": "a measured one from the Crystallography Open Database"}, "ground_state": {"method": "r²SCAN", "program": "our DFT code", "energy_above_hull_meV_per_atom": 0, "magnetic_order_without_4f_moments": "none"}, "run_times": {"this_property": ["Our DFT code, r²SCAN single point with Bader charges (24 atoms, 252 k-points): 29 s on 16 vCPUs (AMD EPYC)."]}}